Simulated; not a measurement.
{"formula": "LiLaNiSn", "space_group": "F-43m", "property": "orbital make-up of the electronic states", "method": {"name": "r²SCAN, with Löwdin's projections of the states", "program": "our DFT code", "known_error": "In our tests on 61 crystals, our DFT code and VASP agreed within 0.05 eV on a centre and 1 point on a share nine times in ten, but another choice of orbitals often changes a share by 10 to 60% of itself, and typically moves a centre by 0.1 eV, or by 0.3 for an early metal's d and 0.7 for a metal's p."}, "notes": ["Our DFT code projects the states on free atoms' orbitals, made orthogonal by Löwdin's method, and our own script averages over energy, so counts and shares are approximate.", "A shell's centre is the mean energy of the middle 80% of its filled states, over all its element's atoms, and its marks are the means around their 10% and 90% points. Its count includes its share of the bonds, so a formally empty shell has one too.", "Energies are from the valence-band top, and states are counted down to −12 eV, or −17 for La 5d, Sn 5s and Sn 5p. A shell may have gaps between its marks, so its centre is a mean and needn't be a level. Weight in a distant band can pull a mark far out, and the centre too.", "The shares of the highest filled and the lowest empty state are means over any states that are degenerate with them. Those within 0.3 eV can differ, since a flatter band nearby can outweigh that state.", "The rest of the states lies in shells that aren't named, such as most elements' outer s, or in no orbital, as between the atoms. Most metals' empty p shells aren't projected on, so their neighbours' counts and shares take in part of that weight.", "The d shell of La is wide enough to take in part of the neighbours' states, so its weight in the filled states can be too high.", "The f shell of La is empty in the free atom, so its count is mixed in from other states, and its weight in the filled states depends much on the projection.", "r²SCAN puts the empty f levels of La too low, so their share of the lowest empty states can be too high.", "These states are calculated without spin–orbit coupling, which would split Sn 5p.", "The remaining notes are on the crystal's structure and ground state.", "In an intermetallic compound, boride, carbide or silicide of a transition metal, the gap in r²SCAN can be too wide as well as too narrow."], "structure": {"cell": {"a": 6.779}, "sites": [["Li", "4a", 0, 0, 0], ["La", "4c", 0.25, 0.25, 0.25], ["Ni", "4b", 0.5, 0.5, 0.5], ["Sn", "4d", 0.75, 0.75, 0.75]], "relaxed_in": "r²SCAN", "starting_structure": "a calculated one from the Open Quantum Materials Database"}, "values": {"filled_shells": {"La 5d": {"electrons_per_atom": 2.7, "centre_eV": -1.72, "lower_mark_eV": -5.2, "upper_mark_eV": -0.3}, "La 4f": {"electrons_per_atom": 0.2, "centre_eV": -1.19, "lower_mark_eV": -2.9, "upper_mark_eV": -0.3}, "Ni 3d": {"electrons_per_atom": 8.9, "centre_eV": -1.18, "lower_mark_eV": -2.1, "upper_mark_eV": -0.5}, "Sn 5s": {"electrons_per_atom": 1.3, "centre_eV": -7.17, "lower_mark_eV": -7.7, "upper_mark_eV": -5.5}, "Sn 5p": {"electrons_per_atom": 3.2, "centre_eV": -1.99, "lower_mark_eV": -4.2, "upper_mark_eV": -0.3}}, "shares_within_0.3_eV_of_the_valence_band_top_percent": {"Ni 3d": 40, "La 5d": 29, "Sn 5p": 23, "La 4f": 2, "the rest": 6}, "shares_within_0.3_eV_of_the_conduction_band_bottom_percent": {"Ni 3d": 40, "La 5d": 33, "Sn 5p": 14, "La 4f": 3, "the rest": 9}, "shares_of_the_highest_filled_state_percent": {"La 5d": 75, "Sn 5p": 12, "Ni 3d": 3, "La 4f": 2, "the rest": 7}, "shares_of_the_lowest_empty_state_percent": {"Ni 3d": 48, "La 5d": 29, "Sn 5p": 10, "La 4f": 2, "Sn 5s": 1, "the rest": 9}}, "ground_state": {"method": "r²SCAN", "program": "our DFT code", "energy_above_hull_meV_per_atom": 74, "magnetic_order": "none"}, "run_times": {"this_property": ["Our DFT code, r²SCAN single point with density of states (4 atoms, 8×8×8 k-mesh, 14×14×14 k-mesh for the density of states): 20 s on 4 vCPUs (Intel Xeon)."]}}